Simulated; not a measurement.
{"property": "core-level binding energies and their shifts (XPS)", "surface": "bare anatase TiO₂(101)", "species": "MeOH (methanol), adsorbed whole. Its O is bonded to 1 Ti of the surface.", "structure_from": "r²SCAN+rVV10 in our DFT code relaxed it, after a search with a learned potential. It's the lowest structure found in which the adsorbate stays whole, and its reactions, which may lead lower, weren't searched for. In that functional it lies at -1.18 eV from the clean slab and the free adsorbate.", "series": ["Core levels after adsorption of water and the alcohols, ROH, on bare anatase TiO₂(101), changing the group R", "Core levels after adsorption of MeOH on bare oxides, changing the oxide", "Core levels after adsorption of MeOH on bare TiO₂ and SrTiO₃, changing the form and face"], "slab": "The slab was cut from the bulk crystal, with 4 corrugated layers, of which the lowest is held. Its back is bare and relaxed. Here its cell has 97 O, 48 Ti, C and 4 H in all, on 1.16 nm², which makes 0.86 of the added species per nm².", "definition": "A binding energy is the energy that takes one electron out of that atom's core shell, with the other electrons relaxed and the nuclei held, as in the main line of an X-ray photoelectron spectrum (XPS). It counts from the clean face's vacuum level, with the substrate's own lines held where they are on the clean face, as spectra are aligned in practice. A measured spectrum counts from the sample's Fermi level, and so lies several eV lower, so it's the distances between the lines here, the substrate's included, that compare with one. A shift is this line less the other, so that a positive one is a higher binding energy. Its initial-state part is the change in the depth of the shell's Kohn–Sham level without a hole, and its final-state part is the rest, which is negative where the hole is better screened. Satellites, multiplets and vibrations are left out.", "method": "Plane-wave PAW DFT in VASP 6.6.1, in r²SCAN, HSE06 and PBEsol, all on that one structure, with a cutoff of 450 eV, real-space projectors, Gaussian smearing of 0.05 eV, the Γ point, and the Coulomb kernel cut off across the vacuum. The PAW files are O, Ti_sv, C and H. Each energy is the difference of two self-consistent total energies, with and without the hole (ΔSCF). The hole is spherical and has no spin, and the rest of the core is frozen. The runs have no spin. The electron leaves the slab. Our own classical correction turns the thin slab, with a hole in every cell, into a thick solid with one hole. It treats the hole as a charge in a layered dielectric (after Komsa and Pasquarello, Phys. Rev. Lett. 110, 095505, 2013), whose permittivity is the slab's own answer to a field in r²SCAN. With a hole the bands' fillings are held, with few or no empty bands, so VASP's warnings of too few bands and of their order are expected. The energy is minimised until a step gains under 3 meV, or for at most 16 steps (twice, if those still gain over 30), in PBEsol from the ground state's orbitals, and then in each other functional from the last one's. That aims at the state which grows out of the ground state, though where the hole pulls an empty level down, electrons can drift into it. Charges are Bader's, from critic2, and count the hole's own. They're only a rough guide to a shift, since a hole makes its atom's basin swell, and the border between two atoms of one element moves easily. So a species' gain of Bader electrons overstates what the hole draws from the slab, most of all where its atom is bonded to the surface. A bond here is a distance within about 0.4 Å of the sum of two covalent radii.", "scale": "The calculation gives only differences, so each functional is made to match one measured line of each element, which no shift depends on: O 1s at 539.9 eV in H2O gas (as given by Ozaki et al., 2016); C 1s at 290.84 eV in CH4 gas (as given by Wang and Chong, 2025); Ti 2p3/2 at 453.8 eV from the Fermi level in titanium (as given by the X-Ray Data Booklet), with HSE06 made to match r²SCAN on TiCl4 gas instead. ", "known_errors": "Our lab check was on OH, water and small molecules on oxides, half of them on TiO₂. r²SCAN missed 14 measured shifts between two lines of one element in one sample by 0.30 eV on average, or 11% of their mean size (HSE06 by 0.31 eV and PBEsol by 0.29 eV), and by 1.1 at most, and had the right sign in 14 of the 14 of 0.2 eV or more. It missed 4 distances between lines of unlike elements by 0.34 eV on average, or 0.16% (HSE06 by 0.26 eV and PBEsol by 0.53 eV), and by 0.5 at most. That met our own marks. A transition metal's own line in a compound is less sure: r²SCAN missed 6 measured shifts of Ti, Cr, Fe and Co between gases by 0.45 eV on average, or 18% (HSE06 by 0.30 eV). The scale of Ti is set in a metallic crystal, and carries over to other materials less well. On such scales r²SCAN's binding energies of gases were off from measurements by -0.1 to +0.1 eV for Sn, -1.2 to -0.3 eV for Ti, -1.1 to -0.3 eV for Cr, +0.3 to +0.4 eV for Fe and +0.2 to +0.9 eV for Co (at most 0.3%), and no other element was tested. A distance between such a line and another element's has that error too, and shifts between like compounds should be surer. On the molecules by which we chose the PAW files, r²SCAN's shifts differed on average from those of all-electron PySCF, whose whole core relaxes, by 0.03 eV for O (2%; 8 molecules; 0.05 eV in the final-state part alone), 0.05 eV for C (1%; 10 molecules; 0.03 eV in the final-state part alone) and 0.09 eV for Ti (3%; 3 molecules; 0.10 eV in the final-state part alone). In tests on a few insulators and semiconductors, a line moved by 0.03 eV on average and 0.16 at most with the holes twice as far apart, at the same coverage (21 holes, in PBEsol); by 0.03 eV on average and 0.10 at most with a thicker slab (9 holes, in PBEsol); by 0.01 eV on average and 0.08 at most with a finer k-mesh (15 holes, in PBEsol); by 0.03 eV on average and 0.13 at most with a cutoff of 600 eV and exact projectors (9 holes, in r²SCAN). Between our thin slabs of one compound, the distance of the substrate's own lines from each other varies by up to about 0.4 eV (0.7 in SrTiO₃). No shift of a surface species from a free molecule was checked against measurements, and such a one also has the error of the face's vacuum level. The lines are for this coverage, and include the field of the species in the other cells. In three PBEsol tests outside metals, a quarter of the coverage moved a line by 0.14 to 0.37 eV, or 14 to 27% of the species' change to the vacuum level. A line also depends on its structure: bonds 0.02 Å shorter moved one molecule's Hf 4f by 0.22 eV.", "substrate": {"about": "Its own lines are of a hole on one atom near the clean slab's middle, which is only 6 Å under its outermost atoms, moved by their initial-state shifts to the mean of that element's atoms there.", "binding_energy_eV": {"Ti 2p3/2": {"r²SCAN": 463.4, "HSE06": 463.7, "PBEsol": 462.98}, "O 1s": {"r²SCAN": 535.58, "HSE06": 535.64, "PBEsol": 535.67}}, "electronic_permittivity_in_the_slab's_middle_in_r²SCAN": 5.3, "change_of_the_vacuum_level_from_the_clean_face's_in_r²SCAN_eV": -0.63}, "lines": [{"line": "O 1s", "atom": "O1", "which_is": "O in MeOH, bonded to H and C, and to Ti of the surface", "atoms_like_it_with_itself": 1, "bond_lengths_ang": {"H": [0.97], "C": [1.44], "surface Ti": [2.2]}, "height_over_the_clean_face's_outermost_heavy_atom_ang": 1.2, "binding_energy_eV": {"r²SCAN": 539.22, "HSE06": 539.29, "PBEsol": 539.19}, "shifts": [{"from": "the substrate's own line", "eV": {"r²SCAN": 3.64, "HSE06": 3.65, "PBEsol": 3.52}, "initial-state_part_in_r²SCAN_eV": 1.41, "final-state_part_in_r²SCAN_eV": 2.23}, {"from": "free MeOH's O bonded to H and C", "eV": {"r²SCAN": 0.12, "HSE06": 0.19, "PBEsol": 0.01}, "initial-state_part_in_r²SCAN_eV": 2.11, "final-state_part_in_r²SCAN_eV": -1.99}], "in_r²SCAN": {"bader_charge_without_and_with_the_hole_e": [-1.22, -0.76], "species'_gain_of_bader_electrons_with_the_hole": 0.15, "correction_for_the_hole's_images_already_included_eV": 3.44}}, {"line": "C 1s", "atom": "C2", "which_is": "C in MeOH, bonded to 3 H and O", "atoms_like_it_with_itself": 1, "bond_lengths_ang": {"H": [1.09, 1.09, 1.09], "O": [1.44]}, "height_over_the_clean_face's_outermost_heavy_atom_ang": 2.2, "binding_energy_eV": {"r²SCAN": 292.32, "HSE06": 292.4, "PBEsol": 292.19}, "shifts": [{"from": "free MeOH's C bonded to 3 H and O", "eV": {"r²SCAN": -0.18, "HSE06": -0.12, "PBEsol": -0.29}, "initial-state_part_in_r²SCAN_eV": 1.22, "final-state_part_in_r²SCAN_eV": -1.4}], "in_r²SCAN": {"bader_charge_without_and_with_the_hole_e": [0.4, -0.61], "species'_gain_of_bader_electrons_with_the_hole": 0.11, "correction_for_the_hole's_images_already_included_eV": 3.64}}, {"line": "Ti 2p3/2", "atom": "Ti3", "which_is": "surface Ti bonded to 5 O, and to O of the species", "atoms_like_it_with_itself": 1, "bond_lengths_ang": {"O": [1.82, 1.85, 1.97, 1.98, 2.06], "species O": [2.2]}, "height_over_the_clean_face's_outermost_heavy_atom_ang": -0.7, "binding_energy_eV": {"r²SCAN": 463.44, "HSE06": 463.71, "PBEsol": 463.02}, "shifts": [{"from": "the substrate's own line", "eV": {"r²SCAN": 0.04, "HSE06": 0.02, "PBEsol": 0.04}, "initial-state_part_in_r²SCAN_eV": -0.17, "final-state_part_in_r²SCAN_eV": 0.21}], "in_r²SCAN": {"bader_charge_without_and_with_the_hole_e": [2.31, 2.11], "correction_for_the_hole's_images_already_included_eV": 3.04}}], "agreement_of_the_functionals": {"shifts_whose_sign_they_agree_on": 2, "shifts_whose_sign_they_disagree_on": 0, "other_shifts_within_0.1_eV_of_zero_in_one_or_more": 2, "their_mean_span": "0.13 eV, or 13% of the shifts' mean size"}, "clean_face's_top_atoms'_binding_energies_in_r²SCAN_eV": ["O bonded to 2 Ti, 0.0 Å deep: 535.58", "Ti bonded to 5 O, 0.9 Å deep: 463.26", "O bonded to 3 Ti, 0.6 Å deep: 535.92", "Ti bonded to 6 O, 1.4 Å deep: 463.46", "O bonded to 3 Ti, 1.4 Å deep: 535.66", "O bonded to 3 Ti, 2.4 Å deep: 536.18"], "structure": {"about": "In Å, with z along the outward normal. The atoms with lines are numbered, and the rest of the species and the slab's nearest atoms follow.", "cell_ang": [[11.325, 0.0, 0.0], [0.0, 10.247, 0.0], [0.0, 0.0, 26.0]], "atoms": ["O1 0.00 0.00 0.00", "C2 1.08 0.05 0.95", "Ti3 0.08 1.02 -1.95", "H 1.44 1.07 0.95", "H 0.70 -0.21 1.94", "H 1.87 -0.64 0.66", "H -0.32 -0.91 -0.09", "O 0.11 2.67 -1.15", "O 0.08 1.99 -3.52", "O -1.83 0.54 -1.92", "O 2.00 0.54 -1.89", "O 0.09 -0.89 -2.70", "O -1.73 -2.44 -1.23", "O 1.94 -2.45 -1.23", "Ti 0.09 3.80 -2.60", "Ti -1.80 -1.28 -2.69", "Ti 1.97 -1.29 -2.68"]}, "run_times": ["the ground state of a slab in VASP, in PBEsol and then r²SCAN and then HSE06, with its answer to a field (150 atoms): 6,198 s on 16 vCPUs (AMD EPYC).", "a core hole of a slab in VASP, in PBEsol and then r²SCAN and then HSE06, 3 runs (150 atoms): 2,961 to 3,131 s each on 16 vCPUs (AMD EPYC, Intel Xeon)."]}